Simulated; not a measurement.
{"material": "amorphous Sc₂Si₂O₇ on monolayer MoS₂", "family": "amorphous insulators on monolayer channels", "design": {"channel": "MoS2", "host": "Si", "guest": "Sc", "share": 0.5, "nitrogen": 0}, "what": "one cell of amorphous Sc₂Si₂O₇", "formula": "Sc20O70Si20", "method": "Quenched from the melt with the learned potential PET-MAD, which also gave the vibrations, and relaxed with its cell in r²SCAN (our DFT code). The gap with vibrations is from one snapshot, so its difference from the gap at rest is noisy. A gap is at Γ. It passes over one filled level for every 20 anions, and up to as many empty ones that are spread over fewer than ten atoms. The optical permittivity is from r²SCAN in VASP.", "check_against_measurements": {"summary": "This method failed its check, against 20 barriers for holes by photoemission on MoS₂ and WS₂ of one or more layers. A change of insulator was 1.31 eV off (root mean square), where 0.5 was allowed and predicting no change gives 1.28. The values were 1.0 eV off, and the worst, one each of TiO₂ and ZnO, 2.5 eV. Three changes of channel on silica were 0.95 eV off, against 0.57. Six conduction edges by internal photoemission were from 0.4 eV too low to 1.4 eV too high. These figures are from before hydrogen was tethered to the anions in the melt. The channel's gap, which the barrier for electrons subtracts, is unchecked, as are the density, the permittivity and the bonds.", "properties": {}}, "caveats": ["By our own rule, a cell is partly crystallised if its cations' strongest Bragg peak is over half a perfect crystal's. Glassy ones have 0.15 to 0.4 of it, and some lie between.", "The hybrid's gaps of these glasses can miss those of real films by about 2 eV either way. Silica's is 9.9 eV against a measured 8.9 (Afanas'ev and Stesmans, 2000)."], "quench_ps": 14.1, "partly_crystallised": false, "density_g_cm3": 2.634, "optical_permittivity_zz": 2.732, "gap_ev": {"r2scan": 4.751, "hse06": 5.874, "dielectric_dependent_pbe0": 7.751, "dielectric_dependent_pbe0_with_vibrations": 7.341}, "cations": {"Sc": {"anions_around": 5.3, "median_bond_angstrom": 2.075}, "Si": {"anions_around": 4.0, "median_bond_angstrom": 1.629}}, "largest_force_left_ev_angstrom": 0.034, "structure_from_learned_potential": {"lattice_angstrom": [[11.77, 0.0, 0.0], [0.0, 11.77, 0.0], [0.0, 0.0, 11.77]], "sites_fractional": [["Sc", 0.4785, 0.0759, 0.3592], ["O", 0.4688, 0.6041, 0.8495], ["O", 0.9139, 0.1899, 0.0781], ["Sc", 0.7693, 0.9204, 0.9316], ["O", 0.1062, 0.6323, 0.3415], ["O", 0.8285, 0.1783, 0.7103], ["O", 0.5662, 0.244, 0.0707], ["Si", 0.711, 0.2123, 0.4589], ["O", 0.568, 0.0502, 0.734], ["O", 0.0197, 0.8365, 0.4097], ["O", 0.8696, 0.6398, 0.4116], ["O", 0.8117, 0.9908, 0.3802], ["O", 0.69, 0.11, 0.5449], ["O", 0.4642, 0.1166, 0.919], ["Si", 0.7252, 0.9588, 0.269], ["Sc", 0.1575, 0.9609, 0.3518], ["Si", 0.3085, 0.2345, 0.1815], ["O", 0.6207, 0.7437, 0.7048], ["Sc", 0.8455, 0.8038, 0.4069], ["Si", 0.067, 0.4104, 0.5415], ["O", 0.0101, 0.3744, 0.9898], ["Sc", 0.5624, 0.3104, 0.2354], ["Sc", 0.0136, 0.9947, 0.8836], ["O", 0.1696, 0.4791, 0.605], ["Si", 0.1154, 0.7368, 0.4293], ["O", 0.8597, 0.9559, 0.7903], ["O", 0.1627, 0.5404, 0.9678], ["O", 0.1157, 0.6927, 0.5608], ["O", 0.7411, 0.7577, 0.9617], ["Si", 0.2481, 0.0012, 0.7068], ["Si", 0.9455, 0.2581, 0.9628], ["O", 0.5745, 0.8991, 0.8982], ["O", 0.0784, 0.4223, 0.4052], ["O", 0.7628, 0.539, 0.6591], ["Sc", 0.5643, 0.469, 0.8221], ["Sc", 0.4557, 0.5826, 0.506], ["O", 0.6636, 0.3255, 0.7488], ["Si", 0.8888, 0.5102, 0.698], ["O", 0.469, 0.0283, 0.5284], ["O", 0.4211, 0.21, 0.2592], ["O", 0.7353, 0.3168, 0.1792], ["Si", 0.625, 0.7556, 0.5679], ["Sc", 0.9595, 0.0368, 0.1462], ["O", 0.3592, 0.5216, 0.3889], ["O", 0.9109, 0.9448, 0.0141], ["Sc", 0.0607, 0.6693, 0.8731], ["Sc", 0.9638, 0.5335, 0.3091], ["Si", 0.4617, 0.2429, 0.9782], ["Si", 0.5902, 0.3366, 0.6266], ["O", 0.0705, 0.4939, 0.1758], ["Sc", 0.7928, 0.609, 0.0148], ["O", 0.1172, 0.9368, 0.189], ["O", 0.2372, 0.1162, 0.1829], ["Si", 0.2487, 0.8596, 0.9209], ["Si", 0.9073, 0.0853, 0.4206], ["Sc", 0.7794, 0.0067, 0.6401], ["O", 0.8142, 0.5362, 0.1705], ["Si", 0.4722, 0.1014, 0.6437], ["O", 0.2966, 0.9145, 0.8046], ["O", 0.6193, 0.4623, 0.2826], ["O", 0.2396, 0.9387, 0.5869], ["O", 0.6868, 0.3369, 0.5253], ["O", 0.1221, 0.0469, 0.7427], ["O", 0.9956, 0.1827, 0.8607], ["O", 0.3458, 0.1007, 0.6999], ["O", 0.6368, 0.6337, 0.4975], ["O", 0.6143, 0.2076, 0.3612], ["O", 0.9314, 0.0524, 0.5543], ["O", 0.1096, 0.8416, 0.9011], ["O", 0.7688, 0.8292, 0.2576], ["O", 0.5928, 0.9771, 0.2909], ["O", 0.0638, 0.2829, 0.5892], ["Si", 0.5643, 0.0341, 0.8739], ["O", 0.8063, 0.279, 0.9229], ["O", 0.7327, 0.8432, 0.5428], ["Si", 0.2038, 0.6114, 0.6294], ["Si", 0.1905, 0.016, 0.1015], ["O", 0.328, 0.9939, 0.3606], ["O", 0.7727, 0.0446, 0.1698], ["O", 0.5256, 0.4558, 0.6371], ["O", 0.2794, 0.9468, 0.0249], ["O", 0.0125, 0.0739, 0.334], ["O", 0.9474, 0.4776, 0.5736], ["O", 0.3334, 0.6379, 0.6012], ["O", 0.8303, 0.4283, 0.3551], ["O", 0.2313, 0.8054, 0.3995], ["O", 0.3035, 0.7402, 0.9531], ["O", 0.1928, 0.634, 0.7661], ["Sc", 0.0042, 0.1635, 0.6809], ["Sc", 0.7337, 0.1842, 0.0682], ["O", 0.2487, 0.3447, 0.2285], ["O", 0.092, 0.0679, 0.023], ["O", 0.8415, 0.2072, 0.4135], ["O", 0.4978, 0.7826, 0.5176], ["Sc", 0.2161, 0.483, 0.3135], ["O", 0.5021, 0.2336, 0.6156], ["Sc", 0.3616, 0.8814, 0.4891], ["Sc", 0.7674, 0.5249, 0.4902], ["Si", 0.7943, 0.2879, 0.7823], ["Sc", 0.308, 0.5933, 0.8868], ["O", 0.8874, 0.3876, 0.7636], ["O", 0.9539, 0.6072, 0.7661], ["O", 0.3449, 0.2544, 0.0494], ["O", 0.6832, 0.0781, 0.9331], ["Sc", 0.5973, 0.724, 0.8632], ["O", 0.4713, 0.3501, 0.8941], ["O", 0.6785, 0.5496, 0.9121], ["Si", 0.0542, 0.4954, 0.0414], ["Si", 0.7498, 0.4388, 0.2433], ["O", 0.9636, 0.596, 0.0005]]}, "structure_after_r2scan": {"lattice_angstrom": [[11.829, -0.081, -0.302], [-0.081, 11.698, 0.048], [-0.302, 0.048, 11.765]], "sites_fractional": [["Sc", 0.4751, 0.0717, 0.3587], ["O", 0.4642, 0.5959, 0.8533], ["O", 0.9121, 0.187, 0.0783], ["Sc", 0.7672, 0.9161, 0.9305], ["O", 0.1052, 0.6307, 0.3531], ["O", 0.8296, 0.1824, 0.706], ["O", 0.5644, 0.2327, 0.0736], ["Si", 0.709, 0.2088, 0.462], ["O", 0.5571, 0.0569, 0.7368], ["O", 0.0139, 0.835, 0.4124], ["O", 0.8626, 0.636, 0.402], ["O", 0.8071, 0.9904, 0.3832], ["O", 0.6849, 0.1057, 0.5464], ["O", 0.4586, 0.1003, 0.9257], ["Si", 0.7196, 0.9593, 0.268], ["Sc", 0.155, 0.9654, 0.3642], ["Si", 0.3088, 0.2404, 0.1779], ["O", 0.623, 0.7298, 0.7008], ["Sc", 0.8413, 0.8006, 0.4081], ["Si", 0.0871, 0.4093, 0.5438], ["O", 0.0147, 0.3717, 0.9962], ["Sc", 0.5663, 0.3066, 0.2334], ["Sc", 0.0107, 0.9931, 0.8862], ["O", 0.1926, 0.4842, 0.6028], ["Si", 0.1109, 0.7382, 0.4369], ["O", 0.8562, 0.9554, 0.7925], ["O", 0.165, 0.5424, 0.9751], ["O", 0.1132, 0.6957, 0.5692], ["O", 0.7413, 0.7507, 0.9569], ["Si", 0.2424, 0.0081, 0.7093], ["Si", 0.9462, 0.2562, 0.965], ["O", 0.5731, 0.8918, 0.8903], ["O", 0.093, 0.4141, 0.4064], ["O", 0.7754, 0.5376, 0.6279], ["Sc", 0.5546, 0.4595, 0.8208], ["Sc", 0.4523, 0.5933, 0.5121], ["O", 0.6653, 0.329, 0.7436], ["Si", 0.8986, 0.511, 0.6796], ["O", 0.4593, 0.0327, 0.5309], ["O", 0.4213, 0.2138, 0.26], ["O", 0.7348, 0.3142, 0.1738], ["Si", 0.6271, 0.756, 0.566], ["Sc", 0.958, 0.0335, 0.1495], ["O", 0.3599, 0.5304, 0.391], ["O", 0.9098, 0.9404, 0.0161], ["Sc", 0.0632, 0.6675, 0.8681], ["Sc", 0.9673, 0.5305, 0.3147], ["Si", 0.4584, 0.2292, 0.9786], ["Si", 0.5892, 0.3406, 0.6205], ["O", 0.0706, 0.5005, 0.1793], ["Sc", 0.7961, 0.6015, 0.0067], ["O", 0.1152, 0.9409, 0.1983], ["O", 0.2322, 0.125, 0.1868], ["Si", 0.2493, 0.8654, 0.9267], ["Si", 0.905, 0.0852, 0.4242], ["Sc", 0.7851, 0.0044, 0.6375], ["O", 0.8185, 0.5313, 0.1649], ["Si", 0.4626, 0.1085, 0.6439], ["O", 0.2936, 0.9237, 0.8113], ["O", 0.6348, 0.4587, 0.2888], ["O", 0.2322, 0.9459, 0.5883], ["O", 0.6813, 0.3357, 0.5209], ["O", 0.1186, 0.0499, 0.7469], ["O", 0.9948, 0.1826, 0.8643], ["O", 0.3388, 0.1102, 0.6988], ["O", 0.628, 0.6393, 0.4867], ["O", 0.6159, 0.2021, 0.3573], ["O", 0.9334, 0.0527, 0.5587], ["O", 0.1109, 0.8413, 0.9023], ["O", 0.7591, 0.8284, 0.2589], ["O", 0.5887, 0.9785, 0.2871], ["O", 0.083, 0.2827, 0.5974], ["Si", 0.5593, 0.0283, 0.8733], ["O", 0.8096, 0.2816, 0.9174], ["O", 0.7366, 0.8414, 0.5466], ["Si", 0.2114, 0.6194, 0.6334], ["Si", 0.187, 0.0181, 0.1101], ["O", 0.3243, 0.9912, 0.3623], ["O", 0.7709, 0.0424, 0.1692], ["O", 0.5262, 0.4603, 0.6326], ["O", 0.2738, 0.9504, 0.0355], ["O", 0.0067, 0.0751, 0.3396], ["O", 0.9719, 0.4773, 0.5709], ["O", 0.3339, 0.6646, 0.601], ["O", 0.841, 0.4205, 0.3524], ["O", 0.2245, 0.8084, 0.4075], ["O", 0.3114, 0.7483, 0.9585], ["O", 0.2001, 0.6325, 0.771], ["Sc", 0.0056, 0.1713, 0.6857], ["Sc", 0.7332, 0.1809, 0.0643], ["O", 0.2574, 0.3575, 0.2149], ["O", 0.0864, 0.0665, 0.028], ["O", 0.8387, 0.2067, 0.4224], ["O", 0.5007, 0.7929, 0.5182], ["Sc", 0.2172, 0.4859, 0.3128], ["O", 0.4971, 0.2392, 0.6099], ["Sc", 0.3572, 0.8808, 0.5007], ["Sc", 0.7489, 0.5233, 0.4639], ["Si", 0.7971, 0.2923, 0.7764], ["Sc", 0.3098, 0.597, 0.902], ["O", 0.8899, 0.3921, 0.7552], ["O", 0.9563, 0.6115, 0.755], ["O", 0.344, 0.2481, 0.0456], ["O", 0.6805, 0.074, 0.9325], ["Sc", 0.5951, 0.7167, 0.8588], ["O", 0.4719, 0.3327, 0.8896], ["O", 0.6766, 0.5414, 0.9042], ["Si", 0.0566, 0.4965, 0.0438], ["Si", 0.7586, 0.433, 0.239], ["O", 0.9657, 0.5929, 0.9921]]}, "run_times": ["r²SCAN and HSE06 on the channel in our DFT code, 2 runs (3 to 12 atoms): 8 to 30 s each on 16 vCPUs (AMD EPYC, Intel Xeon).", "melt, quench and vibrations of the glass with PET-MAD, 6 runs (110 atoms): 1,724 to 2,504 s each on 4 vCPUs (AMD EPYC).", "r²SCAN relaxation of the glass in our DFT code, 6 runs (110 atoms): 144 to 370 s each on 16 vCPUs (AMD EPYC, Intel Xeon).", "levels of the glass in our DFT code, once with HSE06 and twice with dielectric-dependent PBE0, 6 runs (110 atoms): 204 to 1,012 s each on 16 vCPUs (AMD EPYC).", "melt and quench of the film with PET-MAD, 16 runs (133 atoms): 1,835 to 2,863 s each on 4 vCPUs (AMD EPYC).", "relaxation of the sheet on the film with PET-MAD and D3, 16 runs (169 atoms): 465 to 629 s each on 4 vCPUs (AMD EPYC).", "r²SCAN+rVV10 relaxation of the stack in our DFT code, 16 runs (169 atoms): 57 to 307 s each on 16 vCPUs (AMD EPYC, Intel Xeon)."]}